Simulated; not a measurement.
{"material": "amorphous SiO₂/largely crystalline HfO₂ with an oxide layer of 75% Zr and 25% Sr", "family": "dipole layers between amorphous silica and largely crystalline hafnia", "design": {"dopant": "Sr", "codopant": "Zr", "share": 75}, "added_cations_1e14_per_cm2": {"Sr": 1.81, "Zr": 5.44}, "method": "Learned potentials made this structure. NEP89 quenched the two films, and PET-MAD relaxed them, and then, with every mass set to 25 u, melted the middle of the stack at 5000 K, held it at 3200 K for 4.5 ps, cooled it to 1400 K in 9 ps and then to 100 K, and relaxed it. r²SCAN at 500 eV (PAW, Γ point, dipole correction) then relaxed it for up to 12 steps, towards 0.12 eV/Å. Atoms tagged 0 stayed where the potentials put them, and those tagged 2 moved as one body. The undoped stacks' and crystalline oxides' values were calculated beforehand in the DFT code, with the same PAW files. A threshold shift is the vacuum step of a blank, which is the same stack with a layer of HfO₂, less this stack's.", "check_against_measurements": "This method missed its check: for six elements, differences between mean shifts were 0.32 V off, where 0.25 was allowed and predicting no change gives 0.44. That supports a large change's direction, and not its size. The other quantities are unchecked. Measured with Sr alone, in other stacks: the most negative of five caps of unknown dose (Kirsch et al., Applied Physics Letters, 2008), whose shifts were 0.25 to 0.6 V in size (Sivasubramani et al., VLSI Symposium 2007). No measured shift was compared for Zr.", "limits": "There is no silicon channel, gate metal or fixed charge, and the layer was put at the interface by hand. The potentials have no explicit long-range electrostatics. PET-MAD's energies favour large dipoles more than r²SCAN's do, so it probably exaggerates differences between layers. The slab's free faces can set its gap. The melt's height is fixed by an assumed volume for each oxide, which the added thickness mostly repeats.", "note": "This is one small glass. Its step scatters from glass to glass by 0.6 to 1.2 V, depending on the layer, so only the mean of many is a prediction. A state's shares are as the DFT code divides it among the atoms, and another division would give other shares.", "zero_of_the_shifts": "The blank only adds HfO₂ to HfO₂, which should shift nothing, yet its vacuum step lies 0.26 ± 0.05 V from that of the stack with no layer, for an unknown cause. So the zero of these shifts is unsure by about that much, and those from the blank were mostly more negative than the measured ones.", "threshold_shift_of_all_cells_V": {"mean": -0.429, "standard_error": 0.064, "cells": 127, "mean_from_the_stack_with_no_layer": -0.161}, "r2SCAN": {"vacuum_step_hafnia_less_silica_eV": 0.482, "slab_gap_eV": 3.557, "highest_filled_state_shares": {"O": 0.95, "Si": 0.0, "Hf": 0.04, "Zr": 0.0, "Sr": 0.0}, "lowest_empty_state_shares": {"O": 0.65, "Si": 0.33, "Hf": 0.0, "Zr": 0.01, "Sr": 0.01}, "threshold_shift_V": -2.041, "largest_force_left_eV_per_angstrom": 0.084, "dopants": {"Sr": {"effective_coordination_number": 5.23, "oxygen_bond_angstrom": 2.535, "share_of_its_oxygens_on_Si": 0.45, "share_of_its_oxygens_on_Hf": 0.45}, "Zr": {"effective_coordination_number": 4.81, "oxygen_bond_angstrom": 2.06, "share_of_its_oxygens_on_Si": 0.17, "share_of_its_oxygens_on_Hf": 0.79}}, "Si_O_Si_bridges": 45, "oxygens_on_one_Si": 6, "O_O_bonds": 0}, "structure_from_the_learned_potentials": {"cell_angstrom": [10.5, 10.5, 29.0], "elements": "O O Si O O O O Si Si O O Si O O O Si O O Si Si Si O O Si O O O Si O O Si Si O O O O O Si Si O O O Si Si O O Si O O Si O O O O O O O O O Si O Si Si O O O O Si Si O O Si O Hf O Hf O Hf Hf O O Hf Hf O O O O Hf O O O O O O O Hf O Hf O Hf O Hf O O Hf O O Hf O O O Hf O Hf O O O O O Hf O O O Hf O O O O Hf Hf O Hf Hf Hf O O O Hf O O O O O Hf Zr Zr O Zr Zr Sr O Sr O O Zr O Zr O O O O O O O O O", "tags": "0111010001010011100100100000110011000100101011101110101000011010111101111122111211212222112221121111121221112222222211111211121212211212222112221111111111111111111111", "positions_angstrom": [[2.293, 9.936, 7.077], [7.787, 0.597, 9.941], [6.276, 7.493, 12.132], [3.369, 5.08, 10.85], [10.026, 10.475, 7.282], [9.84, 6.874, 11.962], [7.614, 9.796, 5.973], [3.198, 8.731, 6.482], [0.568, 2.601, 8.55], [4.034, 2.936, 10.329], [9.346, 1.275, 5.185], [3.996, 0.029, 11.534], [1.461, 1.271, 8.558], [9.196, 4.045, 5.316], [5.02, 3.964, 12.74], [6.612, 6.147, 9.644], [7.25, 6.134, 12.405], [6.15, 9.936, 8.129], [1.002, 10.329, 7.976], [9.019, 3.275, 12.942], [3.392, 6.002, 7.359], [3.493, 7.612, 7.635], [9.236, 4.428, 11.819], [0.441, 7.893, 5.682], [5.853, 1.203, 6.167], [0.282, 7.858, 7.324], [1.754, 5.787, 7.425], [6.083, 5.442, 6.624], [6.109, 7.472, 10.497], [5.125, 0.208, 10.381], [0.398, 6.431, 8.134], [9.341, 2.633, 6.106], [4.825, 6.908, 12.792], [5.984, 4.808, 10.334], [2.081, 8.043, 5.41], [0.166, 2.857, 7.008], [4.703, 9.292, 6.001], [3.08, 4.08, 9.572], [6.062, 10.117, 6.512], [10.09, 9.16, 5.101], [1.488, 0.967, 14.123], [6.029, 2.026, 8.628], [3.335, 7.718, 12.687], [9.2, 10.286, 5.877], [0.962, 9.457, 9.327], [1.543, 3.699, 9.281], [1.052, 10.146, 10.786], [9.614, 5.577, 7.538], [10.283, 0.574, 11.079], [4.763, 4.211, 11.191], [9.721, 2.461, 9.481], [6.267, 6.156, 8.067], [3.822, 8.912, 11.713], [4.55, 5.86, 6.157], [2.434, 0.459, 11.073], [10.116, 6.56, 5.17], [7.469, 5.895, 5.851], [5.995, 3.833, 6.628], [8.076, 2.392, 7.085], [6.271, 0.557, 9.316], [4.322, 0.914, 12.8], [9.087, 5.544, 5.962], [9.017, 1.45, 10.575], [3.85, 4.76, 8.328], [0.862, 8.849, 11.718], [2.12, 6.799, 12.073], [8.208, 6.074, 9.987], [0.761, 7.268, 11.298], [6.465, 2.39, 7.11], [8.447, 2.079, 11.964], [0.65, 6.692, 9.736], [8.648, 5.871, 11.546], [5.086, 1.504, 18.788], [8.227, 9.079, 19.158], [4.57, 0.435, 21.89], [8.062, 1.696, 23.469], [2.728, 9.317, 20.256], [0.935, 4.053, 19.307], [3.802, 0.513, 17.657], [6.308, 2.848, 23.897], [9.727, 5.532, 16.389], [0.171, 7.124, 17.087], [9.808, 4.282, 22.366], [0.179, 2.274, 19.687], [4.57, 5.684, 21.884], [9.815, 0.406, 23.843], [1.059, 0.44, 21.885], [4.564, 6.944, 23.466], [2.133, 0.995, 18.434], [9.185, 0.313, 18.613], [9.818, 8.097, 23.896], [8.066, 8.412, 22.082], [4.567, 8.411, 22.077], [2.082, 6.7, 16.47], [5.848, 6.786, 19.442], [4.563, 1.696, 23.469], [6.462, 9.338, 20.143], [4.486, 5.261, 19.754], [7.109, 1.808, 16.716], [2.893, 4.841, 16.39], [2.764, 9.774, 16.175], [1.06, 1.697, 23.467], [7.331, 6.388, 15.15], [1.059, 3.164, 22.076], [1.062, 6.947, 23.462], [3.251, 6.916, 19.712], [6.234, 4.335, 20.24], [5.698, 2.897, 17.566], [6.319, 0.406, 23.84], [4.562, 3.158, 22.074], [2.812, 5.655, 23.828], [9.815, 9.534, 22.369], [8.058, 5.69, 21.885], [2.811, 4.277, 22.363], [8.06, 3.163, 22.078], [1.054, 5.688, 21.882], [5.606, 8.785, 15.361], [2.73, 4.245, 20.22], [4.354, 1.888, 16.331], [7.545, 8.558, 15.112], [0.877, 8.673, 18.282], [2.812, 8.094, 23.894], [4.459, 8.994, 17.865], [4.672, 8.431, 19.746], [9.6, 4.594, 20.149], [6.313, 5.655, 23.842], [8.71, 7.154, 18.797], [6.312, 8.096, 23.899], [8.712, 0.668, 16.646], [6.318, 9.53, 22.371], [8.07, 0.439, 21.887], [1.338, 7.718, 19.942], [7.888, 5.477, 19.617], [6.311, 4.281, 22.368], [4.284, 4.498, 17.864], [9.81, 2.848, 23.896], [2.812, 0.405, 23.836], [8.064, 6.944, 23.47], [2.811, 2.846, 23.894], [2.37, 3.711, 14.874], [10.009, 9.159, 20.323], [1.065, 8.414, 22.072], [9.809, 5.656, 23.838], [2.816, 9.53, 22.369], [8.229, 4.355, 16.077], [3.911, 8.074, 15.986], [7.865, 9.204, 17.12], [1.178, 9.749, 15.019], [5.867, 5.31, 14.281], [6.069, 1.542, 14.362], [4.332, 6.084, 15.382], [2.488, 2.607, 12.683], [2.835, 8.286, 14.116], [10.43, 3.026, 13.666], [0.791, 2.46, 15.492], [9.438, 2.719, 16.222], [0.608, 0.434, 19.526], [6.957, 8.616, 13.005], [8.105, 10.466, 14.836], [1.43, 3.736, 17.338], [10.186, 8.375, 15.507], [7.416, 4.396, 17.931], [0.824, 6.106, 18.839], [0.268, 0.568, 16.281], [7.862, 3.692, 13.997], [5.992, 3.955, 15.647]]}, "structure_after_r2SCAN": {"cell_angstrom": [10.5, 10.5, 29.0], "elements": "O O Si O O O O Si Si O O Si O O O Si O O Si Si Si O O Si O O O Si O O Si Si O O O O O Si Si O O O Si Si O O Si O O Si O O O O O O O O O Si O Si Si O O O O Si Si O O Si O Hf O Hf O Hf Hf O O Hf Hf O O O O Hf O O O O O O O Hf O Hf O Hf O Hf O O Hf O O Hf O O O Hf O Hf O O O O O Hf O O O Hf O O O O Hf Hf O Hf Hf Hf O O O Hf O O O O O Hf Zr Zr O Zr Zr Sr O Sr O O Zr O Zr O O O O O O O O O", "tags": "0111010001010011100100100000110011000100101011101110101000011010111101111122111211212222112221121111121221112222222211111211121212211212222112221111111111111111111111", "positions_angstrom": [[2.293, 9.936, 7.077], [7.798, 0.553, 9.881], [6.177, 7.254, 12.158], [3.415, 5.023, 10.824], [10.026, 10.475, 7.282], [9.746, 6.825, 11.939], [7.614, 9.796, 5.973], [3.198, 8.731, 6.482], [0.568, 2.601, 8.55], [3.952, 2.842, 10.245], [9.346, 1.275, 5.185], [3.991, -0.16, 11.517], [1.461, 1.271, 8.558], [9.196, 4.045, 5.316], [4.968, 3.73, 12.665], [6.588, 6.006, 9.65], [7.194, 5.933, 12.398], [6.15, 9.936, 8.129], [1.002, 10.329, 7.976], [8.953, 3.147, 12.948], [3.392, 6.002, 7.359], [3.493, 7.612, 7.635], [9.275, 4.352, 11.897], [0.441, 7.893, 5.682], [5.853, 1.203, 6.167], [0.282, 7.858, 7.324], [1.754, 5.787, 7.425], [6.083, 5.442, 6.624], [6.037, 7.283, 10.518], [5.134, 0.132, 10.388], [0.398, 6.431, 8.134], [9.341, 2.633, 6.106], [4.727, 6.654, 12.768], [5.98, 4.62, 10.265], [2.081, 8.043, 5.41], [0.166, 2.857, 7.008], [4.703, 9.292, 6.001], [3.058, 4.057, 9.553], [6.062, 10.117, 6.512], [10.09, 9.16, 5.101], [1.356, 0.663, 14.087], [6.029, 2.026, 8.628], [3.285, 7.506, 12.633], [9.2, 10.286, 5.877], [0.937, 9.422, 9.295], [1.513, 3.727, 9.252], [1.027, 10.06, 10.775], [9.614, 5.577, 7.538], [10.298, 0.547, 11.042], [4.745, 4.053, 11.136], [9.718, 2.44, 9.465], [6.267, 6.156, 8.067], [3.798, 8.722, 11.678], [4.55, 5.86, 6.157], [2.447, 0.3, 11.032], [10.116, 6.56, 5.17], [7.469, 5.895, 5.851], [5.995, 3.833, 6.628], [8.076, 2.392, 7.085], [6.262, 0.545, 9.321], [4.268, 0.68, 12.817], [9.087, 5.544, 5.962], [9.016, 1.405, 10.538], [3.85, 4.76, 8.328], [0.804, 8.767, 11.697], [2.031, 6.657, 11.997], [8.182, 5.916, 9.991], [0.675, 7.19, 11.294], [6.465, 2.39, 7.11], [8.397, 2.021, 11.892], [0.59, 6.662, 9.723], [8.604, 5.746, 11.563], [4.924, 0.955, 18.902], [7.875, 8.53, 19.196], [4.164, -0.31, 21.886], [7.656, 0.952, 23.465], [2.318, 8.64, 20.269], [0.569, 3.517, 19.244], [3.658, -0.01, 17.74], [5.902, 2.103, 23.894], [9.554, 5.149, 16.259], [0.112, 6.686, 16.92], [9.402, 3.537, 22.363], [-0.03, 1.677, 19.473], [4.163, 4.939, 21.88], [9.409, -0.339, 23.839], [0.652, -0.305, 21.882], [4.158, 6.199, 23.462], [1.985, 0.326, 18.548], [8.971, -0.286, 18.649], [9.412, 7.352, 23.892], [7.659, 7.668, 22.079], [4.161, 7.666, 22.074], [2.001, 6.246, 16.447], [5.436, 6.119, 19.536], [4.157, 0.952, 23.465], [6.062, 8.677, 20.148], [4.082, 4.61, 19.786], [6.931, 1.241, 16.873], [2.798, 4.365, 16.378], [2.628, 9.363, 16.166], [0.654, 0.952, 23.464], [7.134, 6.054, 15.172], [0.653, 2.419, 22.072], [0.655, 6.202, 23.459], [2.834, 6.254, 19.685], [5.843, 3.617, 20.172], [5.565, 2.381, 17.746], [5.912, -0.339, 23.837], [4.156, 2.413, 22.07], [2.405, 4.91, 23.824], [9.409, 8.789, 22.366], [7.652, 4.945, 21.882], [2.404, 3.532, 22.36], [7.653, 2.418, 22.074], [0.647, 4.943, 21.879], [5.426, 8.516, 15.388], [2.332, 3.573, 20.196], [4.209, 1.419, 16.459], [7.352, 8.175, 15.156], [0.558, 8.152, 18.264], [2.406, 7.35, 23.89], [4.189, 8.406, 17.894], [4.28, 7.755, 19.766], [9.25, 3.944, 20.152], [5.907, 4.91, 23.838], [8.181, 6.598, 19.008], [5.906, 7.351, 23.896], [8.593, 0.215, 16.719], [5.912, 8.785, 22.368], [7.664, -0.306, 21.883], [0.911, 7.104, 19.918], [7.511, 4.869, 19.7], [5.905, 3.536, 22.364], [4.088, 3.938, 17.861], [9.404, 2.103, 23.892], [2.406, -0.34, 23.832], [7.658, 6.199, 23.466], [2.405, 2.101, 23.89], [2.298, 3.274, 14.861], [9.662, 8.489, 20.316], [0.658, 7.669, 22.068], [9.402, 4.911, 23.834], [2.409, 8.785, 22.365], [8.066, 3.941, 16.108], [3.768, 7.654, 15.957], [7.707, 8.654, 17.122], [1.08, 9.426, 14.973], [5.77, 4.884, 14.308], [5.88, 0.99, 14.581], [4.216, 5.658, 15.377], [2.423, 2.33, 12.706], [2.757, 7.996, 14.071], [10.326, 2.79, 13.682], [0.621, 2.095, 15.493], [9.212, 2.278, 16.194], [0.383, -0.2, 19.552], [6.798, 8.396, 13.037], [7.992, 10.058, 14.907], [1.242, 3.297, 17.257], [10.172, 7.993, 15.407], [7.239, 3.86, 17.944], [0.405, 5.571, 18.726], [0.15, 0.202, 16.275], [7.767, 3.53, 13.969], [5.884, 3.489, 15.649]]}, "run_times": ["melt and quench of 2 cells with the learned potential PET-MAD, 64 runs (166 atoms): 2,000 to 5,212 s each on 4 vCPUs (AMD EPYC, Intel Xeon).", "r²SCAN relaxation, 128 runs (166 atoms): 101 to 847 s each on 16 vCPUs (AMD EPYC, Intel Xeon).", "HSE06 single point, 4 runs (166 atoms): 490 to 643 s each on 16 vCPUs (AMD EPYC)."]}